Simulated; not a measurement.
{"formula": "Y3Ni3Zn8", "space_group": "Immm", "property": "relaxed structure and formation energy", "method": {"name": "r²SCAN", "program": "dft", "known_error": "On alloys and other crystals with few anions or none in our tests, it missed measured formation enthalpies by 0.05 eV per atom and volumes by 1.5% on average. Its competing phases and elements may have used any of our builds. Put on one zero, their energies agreed within 0.13 meV per atom in nine of ten, but about one magnetic run in fifty ended in another state."}, "notes": ["A learned potential took the relaxation's first steps, and DFT finished it. No distortion of lower symmetry was looked for, except any that an order of spins or orbitals brings, so the crystal may be unstable against one.", "The hull is built from a list of measured and predicted phases of these elements, in the same method. Most of those were relaxed by a learned potential and then loosely by DFT, which in a few left the potential's cell as it was.", "In our tests the cohesive energies of 22 transition metals missed by 0.4 eV per atom on average, and a compound carries its elements' errors in proportion.", "The states at the Fermi level are averaged over about 0.1 eV.", "A label such as Y1 counts that element's sites, in the structure's order.", "The formation energy is relative to hcp Y (ferromagnetic in r²SCAN, unlike the real metal; the moments lower that metal by about 40 meV per Y atom), ferromagnetic fcc Ni and hcp Zn.", "Our list of phases has no other structure of this formula, so none was compared."], "values": {"formation_energy_eV_per_atom": -0.372, "energy_above_hull_meV_per_atom": 44, "cohesive_energy_eV_per_atom": 3.09, "band_gap_eV": 0.0, "states_at_fermi_level_per_eV_per_atom": 0.48, "unenhanced_sommerfeld_coefficient_mJ_per_K2_per_mol_of_atoms": 1.12, "density_g_per_cm3": 6.94, "volume_Å3_per_atom": 16.51, "magnetic_order": "none", "dimensions_of_bonding": 3, "is_polar": false, "nearest_neighbours_Å": {"Ni–Zn": 2.42, "Y–Ni": 2.89, "Y–Zn": 2.93}, "neighbours": {"Y1": "12 Zn (4 at 2.93 and 8 at 3.21 Å) and 4 Ni at 3.35 Å", "Y2": "4 Ni (2 at 2.89 and 2 at 3.01 Å) and 10 Zn (4 at 2.96, 4 at 3.09 and 2 at 3.24 Å)", "Ni1": "4 Zn at 2.42 Å, 4 Ni at 2.82 Å and 4 Y at 3.01 Å", "Ni2": "6 Zn (2 at 2.47 and 4 at 2.52 Å), 2 Ni at 2.82 Å and 4 Y (2 at 2.89 and 2 at 3.35 Å)", "Zn1": "3 Ni (1 at 2.42 and 2 at 2.52 Å), 4 Zn (2 at 2.53, 1 at 2.72 and 1 at 2.84 Å) and 3 Y (1 at 2.93 and 2 at 2.96 Å)", "Zn2": "1 Ni at 2.47 Å, 4 Zn (2 at 2.53, 1 at 2.58 and 1 at 2.72 Å) and 5 Y (2 at 3.09, 2 at 3.21 and 1 at 3.24 Å)"}, "shortest_distances_of_other_pairs_Å": {"Y–Y": 3.95}, "lowest_mixture_of_other_formulas": [{"formula": "YNi2Zn3", "space_group": "P6/mmm", "share_of_atoms": 0.605, "formation_energy_eV_per_atom": -0.407, "structure_is_by_analogy": true}, {"formula": "YZn2", "space_group": "Imma", "share_of_atoms": 0.315, "formation_energy_eV_per_atom": -0.453, "structure_is_by_analogy": true}, {"formula": "Y2Ni3Zn14", "space_group": "R-3m", "share_of_atoms": 0.08, "formation_energy_eV_per_atom": -0.35, "structure_is_from": "our own calculations"}], "energy_above_that_mixture_meV_per_atom": 44}, "structure": {"cell": {"a": 4.163, "b": 9.055, "c": 12.265}, "sites": [["Y", "2a", 0, 0, 0], ["Y", "4i", 0, 0, 0.3222], ["Ni", "2d", 0.5, 0, 0.5], ["Ni", "4h", 0, 0.2095, 0.5], ["Zn", "8l", 0, 0.2831, 0.1158], ["Zn", "8l", 0, 0.3574, 0.3308]], "relaxed_in": "r²SCAN", "before_relaxation": {"source": "a calculated one from the Alexandria database", "space_group": "Immm", "cell": {"a": 4.21, "b": 9.211, "c": 12.335}, "sites": [["Y", "2a", 0, 0, 0], ["Y", "4i", 0, 0, 0.3232], ["Ni", "2d", 0.5, 0, 0.5], ["Ni", "4h", 0, 0.2086, 0.5], ["Zn", "8l", 0, 0.2827, 0.1168], ["Zn", "8l", 0, 0.3592, 0.3305]]}}, "notes_on_the_results": {"notes": ["No lower state came from starting with parallel or opposed spins."]}, "run_times": {"relaxation_and_ground_state": ["The learned potential PET-OMat, first guess at the structure, which DFT may not use (14 atoms): 11 s on 4 vCPUs (AMD EPYC).", "r²SCAN single point, 9 runs (14 atoms): from 9 s (144 k-points, light settings) to 42 s (135 k-points, light settings) on 4 vCPUs, summing to 3.9 min.", "r²SCAN single point, 4 runs: from 9 s (14 atoms, 400 k-points) to 65 s (28 atoms, 80 k-points, spin-polarised, light settings) on 16 vCPUs, summing to 2.1 min.", "r²SCAN relaxation (14 atoms, 160 k-points, 6 steps): 16 s on 16 vCPUs (Intel Xeon).", "r²SCAN single point with band energies (14 atoms, 288 k-points, bands at 193 k-points): 20 s on 16 vCPUs (AMD EPYC).", "Together these used 60 vCPU-minutes."]}}